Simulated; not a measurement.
{"formula": "Ca2Ir3O9", "space_group": "Im-3", "property": "band gap", "method": {"name": "HSE06, without phonons or spin–orbit coupling", "program": "dft", "known_error": "In our tests HSE06 left no gap in two magnets that are measured to have one of about 1 eV or more."}, "notes": ["The calculation keeps the crystal's symmetry, so it could miss a gap that needs orbitals or charges to order, or atoms to pair.", "Spin–orbit coupling, which is left out, can open a gap in a partly filled 4d or 5d shell.", "An atomic sphere holds only a third to three quarters of a 4d or 5d ion's spin.", "The remaining notes are on the crystal's structure and ground state.", "Without a U, r²SCAN can turn an insulating oxide or halide with moments into a metal.", "The magnetic orders were compared without spin–orbit coupling, which is strong on Ir, and can change which is lowest.", "r²SCAN can give a metal moments that are too large, or that the real one lacks, and can choose the wrong order."], "caution": "Some of these results are doubtful; see the notes after them.", "values": {"band_gap_eV": 0.0, "sizes_of_the_largest_moments_within_atomic_spheres_μB": {"Ir": 0.69, "O": 0.32}}, "structure": {"cell": {"a": 9.231}, "sites": [["Ca", "8c", 0.25, 0.25, 0.25], ["Ir", "12e", 0.1603, 0, 0.5], ["O", "12d", 0.3645, 0, 0], ["O", "24g", 0, 0.3238, 0.2866]], "relaxed_in": "r²SCAN", "starting_structure": "a guess, made by putting other elements into another crystal's structure, and relaxing or resizing it with learned potentials"}, "ground_state": {"method": "r²SCAN", "program": "dft", "energy_above_hull_meV_per_atom": 65, "band_gap_eV": 0.0, "band_gap_with_spin_orbit_eV": 0.0, "magnetic_order": "antiferromagnetic"}, "notes_on_the_results": {"notes": ["HSE06's state is the lower of two that were found with the d or f orbitals filled differently, by 5 meV per atom.", "The remaining notes are on the crystal's structure and ground state.", "In its magnetic order, a distortion shifts atoms by up to 0.01 Å, which is averaged out in the structure that is given.", "Spin–orbit coupling takes the ground state's density of states at the Fermi level from 0.23 to 0.51 per eV per atom. So large a change may come from a sharp peak, and is then unreliable.", "Spin–orbit coupling takes the ground state's largest spin moment from 0.59 to 0.24 μB."]}, "run_times": {"this_property": ["HSE06 single point with band energies, 2 runs (56 atoms, 8 k-points, bands at 8 k-points, spin-polarised): 1.7 to 2.7 min each on 32 vCPUs (AMD EPYC).", "PBEsol+U single point, 4 runs (56 atoms, 4 k-points, spin-polarised): 32 to 73 s each on 4 vCPUs (AMD EPYC), summing to 3.3 min.", "PBEsol+U search for the lowest filling of the orbitals (56 atoms, 4 k-points, spin-polarised, light settings): 12 min on 16 vCPUs (AMD EPYC).", "Together these used 5.7 vCPU-hours."]}}